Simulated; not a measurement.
{"formula": "CuCr4GeS8", "space_group": "F-43m", "property": "barrier to an atom's migration", "of": {"atom": "Cu", "mechanism": "interstitial", "path": "the easiest"}, "method": {"name": "r²SCAN in a supercell, on paths from nudged elastic bands in the learned potential PET-OMat", "program": "The DFT code, with UPET 0.3.1 and ASE 3.30 for the paths", "known_error": ""}, "notes": ["The barrier is the least energy, above the lowest form of one isolated interstitial, at which the hops that were found join into an endless path. The energy to make the interstitial, its binding to other defects, and zero-point motion are left out.", "The potential's own figures, the hops' lengths and the size corrections come from structures that the learned potential PET-OMat relaxed and DFT didn't. The potential was trained on PBE.", "Each energy has its own size correction, for the strain between the defect and its periodic copies, which the potential finds in a cell of 224 atoms.", "PET-OMat takes no spins as input, and learned mostly from parallel ones.", "The search follows a limited number of forms and hops, and can miss a lower path.", "Fixed settings of the search for hops, unless a run says otherwise: BFGS relaxes the defect's forms to 0.015 eV/Å or for 150 steps, whichever comes first. Each hop is first relaxed halfway along, in up to 5 of the roomiest ways past the atoms in between. Only hops that may bear on a barrier, and a few more, get a band, by one of those ways. Another way gets one only if its middle lies below that band's top, so a lower way can be missed. A band starts with 5 to 9 images between its ends, and has springs of 1 eV/Å² and the improved tangent. FIRE moves it to 0.3 eV/Å or for 25 steps, and then, with its top image climbing and looser limits for the others, to 0.04 eV/Å or for 80 steps. A band that passes a resting place is split there. A top image that hasn't settled is then moved on its own, by BFGS. A hop is given up if its ends relax to other places, if over 0.12 eV/Å is left on its top image, or if an atom jumps over 2.2 Å between images. In a larger cell BFGS relaxes each form and saddle to 0.01 eV/Å or for 110 steps, with a saddle kept from moving along its unstable mode, or along its band if none is found. It counts as lost there if its fastest atom's distance to one of its 4 nearest neighbours changes by over 0.3 Å. Any band still running 120 minutes into the search is stopped, and so is any relaxation at 180 minutes.", "Fixed settings of the denser bands in PET-OMat: up to 12 hops that still have no saddle, and may decide the easiest path or the barrier that was asked for, get such bands from two starts, and keep the lower. Those have 7 to 35 images between their ends, whatever number the run has set, and springs of 5 eV/Å². FIRE moves them whole for up to 250 steps, and only then do their top images climb, by BFGS. They are given up 220 minutes into the search, and in this potential the search's other two limits on time are 180 minutes longer than usual.", "Fixed settings of DFT's correction of a hop: it takes up to 10 quasi-Newton steps, which start from the potential's force constants and move no atom over 0.2 Å. They end once the next is predicted to change the energy by under 0.02 eV, or 0.06 after the last that is allowed, and that change is added. A saddle whose first forces reach 0.15 eV/Å (rms) is also tested by a step off it, if any step is left.", "The remaining notes are on the crystal's structure and ground state.", "Without a U, r²SCAN can turn an insulating sulfide or selenide with moments into a metal, as r²SCAN did GaV₄S₈ in our tests, though most such metals had no gap in HSE06 either.", "r²SCAN can give a metal moments that are too large, or that the real one lacks, and can choose the wrong order."], "caution": "Some of these results are doubtful; see the notes after them.", "values": {"barrier_eV": 0.19, "path_crosses_the_crystal": "in all three directions", "hops_calculated_in_DFT": [{"between": "form A and form B", "length_Å": 2.54, "saddle_above_the_lowest_form_eV": 0.19}], "energy_above_the_lowest_form_eV": {"form A": 0.0, "form B": 0.14}, "neighbours_of_the_moving_atom": {"at_the_limiting_saddle": "3 S at 2.22 to 2.54 Å and 1 Ge at 2.51 Å", "nearest_other_atom_there": "Cu at 2.39 Å", "nearest_S_there_had_they_not_moved": "2.13 to 2.61 Å"}, "size_correction_in_the_barrier_eV": 0.0, "by_the_learned_potential_alone": {"barrier_eV": 0.33, "energies_along_the_limiting_hop_without_size_correction_eV": [0.0, 0.04, 0.16, 0.33, 0.25, 0.22, 0.18], "limiting_hop_bows_by_Å": 0.8}}, "structure": {"cell": {"a": 9.994}, "sites": [["Cu", "4a", 0, 0, 0], ["Cr", "16e", 0.6287, 0.6287, 0.6287], ["Ge", "4c", 0.25, 0.25, 0.25], ["S", "16e", 0.387, 0.387, 0.387], ["S", "16e", 0.8669, 0.8669, 0.8669]], "relaxed_in": "r²SCAN", "starting_structure": "a guess, made by putting other elements into another crystal's structure, and relaxing or resizing it with learned potentials"}, "ground_state": {"method": "r²SCAN", "program": "dft", "energy_above_hull_meV_per_atom": 4, "magnetic_order": "ferromagnetic"}, "notes_on_the_results": {"notes": ["The supercell has 56 atoms and repeats every 10.0 Å, with the crystal's lattice held. The interstitial is neutral, since the crystal comes out as a metal. If the real one has a gap, its interstitial may be charged, and have another barrier.", "As the potential relaxes it, without DFT, the interstitial can rest in several forms. Form A is at (0.29, 0.50, 0.00), with 4 S at 2.18 to 2.39 Å, 2 Cr at 2.55 Å and 1 Cu at 2.42 Å. Form B, which is 0.17 eV higher, is at (0.04, 0.25, 0.25), with 4 S at 2.22 to 2.39 Å, 1 Ge at 2.41 Å and 2 Cr at 2.52 Å.", "The supercell's net moment is 45.2 μB with the interstitial at rest, and 45.3 at the saddle. Each was started from one pattern of spins, and other states of the spins or orbitals, which weren't searched, could shift the barrier.", "On the potential's interstitial and saddle, r²SCAN found forces of 0.08 eV/Å (rms). Relaxing them in r²SCAN moved atoms by up to 0.15 Å. That took 1 step for the interstitial and 1 step for the saddle.", "Of 5 candidate hops, the potential has a finished band for 3. The search dropped 2 of the 5 beforehand, for lying over about 5 eV halfway or for sliding to another resting place. With no correction for the cell's size, it has the limiting hop's top at 0.33 eV. The lowest hops that this calculation left to the potential are one from form A to form A, in which 2 atoms move together, by 2.10 and 2.10 Å, with its top at 0.46 eV; another from form A to form A, in which 2 atoms move together, by 2.10 and 2.10 Å, at 0.48 eV.", "In the supercell the potential has 0.33 eV for the saddle that limits its own easiest path, and on the same structures, with no atom moved, a second potential, MACE-MPA-0, has 0.21 eV."]}, "run_times": {"this_property": ["The learned potential PET-OMat, relaxations and nudged elastic bands for an interstitial's hops, then single points of the smaller cell in MACE-MPA-0 (57 atoms, at least 3 paths, minima and saddles relaxed again with 225 atoms): 5.6 min on 16 vCPUs (AMD EPYC).", "The learned potential PET-OMat, finite-difference Hessian to precondition DFT's steps, 3 runs (57 atoms): 45 to 60 s each on 4 vCPUs (AMD EPYC), summing to 2.7 min.", "r²SCAN single point, 6 runs (57 atoms, 54 k-points, spin-polarised): 1.7 to 5.0 min each on 16 vCPUs, summing to 18 min.", "Together these used 6.4 vCPU-hours."]}}